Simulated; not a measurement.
{"material": "amorphous Lu₀.₉Al₀.₁O₁.₅ on monolayer MoS₂", "family": "amorphous insulators on monolayer channels", "design": {"channel": "MoS2", "host": "Lu", "guest": "Al", "share": 0.1, "nitrogen": 0}, "what": "one cell of amorphous Lu₀.₉Al₀.₁O₁.₅", "formula": "Al4Lu36O60", "method": "Quenched from the melt with the learned potential PET-MAD, which also gave the vibrations, and relaxed with its cell in r²SCAN (our DFT code). The gap with vibrations is from one snapshot, so its difference from the gap at rest is noisy. A gap is at Γ. It passes over one filled level for every 20 anions, and up to as many empty ones that are spread over fewer than ten atoms. The optical permittivity is from r²SCAN in VASP.", "check_against_measurements": {"summary": "This method failed its check, against 20 barriers for holes by photoemission on MoS₂ and WS₂ of one or more layers. A change of insulator was 1.31 eV off (root mean square), where 0.5 was allowed and predicting no change gives 1.28. The values were 1.0 eV off, and the worst, one each of TiO₂ and ZnO, 2.5 eV. Three changes of channel on silica were 0.95 eV off, against 0.57. Six conduction edges by internal photoemission were from 0.4 eV too low to 1.4 eV too high. These figures are from before hydrogen was tethered to the anions in the melt. The channel's gap, which the barrier for electrons subtracts, is unchecked, as are the density, the permittivity and the bonds.", "properties": {}}, "caveats": ["By our own rule, a cell is partly crystallised if its cations' strongest Bragg peak is over half a perfect crystal's. Glassy ones have 0.15 to 0.4 of it, and some lie between.", "The hybrid's gaps of these glasses can miss those of real films by about 2 eV either way. Silica's is 9.9 eV against a measured 8.9 (Afanas'ev and Stesmans, 2000)."], "quench_ps": 14.1, "partly_crystallised": false, "density_g_cm3": 8.828, "optical_permittivity_zz": 3.587, "gap_ev": {"r2scan": 3.613, "hse06": 4.708, "dielectric_dependent_pbe0": 5.705, "dielectric_dependent_pbe0_with_vibrations": 5.408}, "cations": {"Al": {"anions_around": 4.5, "median_bond_angstrom": 1.808}, "Lu": {"anions_around": 6.139, "median_bond_angstrom": 2.24}}, "largest_force_left_ev_angstrom": 0.015, "structure_from_learned_potential": {"lattice_angstrom": [[11.137, 0.0, 0.0], [0.0, 11.137, 0.0], [0.0, 0.0, 11.137]], "sites_fractional": [["Al", 0.7168, 0.0558, 0.4128], ["O", 0.3243, 0.3746, 0.4005], ["O", 0.5226, 0.0884, 0.0185], ["Lu", 0.1896, 0.2652, 0.3236], ["Lu", 0.8887, 0.3581, 0.3095], ["Lu", 0.384, 0.2183, 0.0474], ["Lu", 0.8411, 0.4307, 0.8003], ["Lu", 0.1814, 0.7349, 0.9485], ["O", 0.6324, 0.9837, 0.534], ["O", 0.477, 0.3133, 0.9121], ["O", 0.7594, 0.0664, 0.8036], ["Lu", 0.8539, 0.8596, 0.5299], ["O", 0.0177, 0.2407, 0.4016], ["Lu", 0.3988, 0.9474, 0.9318], ["O", 0.126, 0.4909, 0.5021], ["Lu", 0.7894, 0.579, 0.4919], ["Lu", 0.6255, 0.4141, 0.0071], ["O", 0.866, 0.4064, 0.4853], ["Lu", 0.6779, 0.9071, 0.13], ["Lu", 0.3638, 0.4644, 0.8693], ["O", 0.2707, 0.8593, 0.0701], ["O", 0.0011, 0.095, 0.7805], ["Lu", 0.0326, 0.347, 0.5813], ["O", 0.6745, 0.5201, 0.3548], ["Lu", 0.9351, 0.494, 0.0755], ["Lu", 0.5587, 0.6871, 0.9369], ["O", 0.203, 0.0743, 0.3963], ["O", 0.3677, 0.481, 0.6855], ["Lu", 0.5032, 0.4368, 0.3221], ["Lu", 0.001, 0.0491, 0.4052], ["Al", 0.5008, 0.0569, 0.6009], ["O", 0.2783, 0.0928, 0.9355], ["Lu", 0.7017, 0.3122, 0.5562], ["O", 0.3492, 0.6369, 0.9524], ["Lu", 0.5431, 0.817, 0.4428], ["Lu", 0.5434, 0.5624, 0.6543], ["O", 0.5327, 0.7459, 0.7537], ["Lu", 0.0614, 0.903, 0.7523], ["O", 0.4011, 0.5838, 0.2834], ["O", 0.7822, 0.356, 0.143], ["Lu", 0.6778, 0.8839, 0.7503], ["O", 0.2565, 0.8663, 0.8105], ["O", 0.6967, 0.7433, 0.5481], ["O", 0.0498, 0.923, 0.5467], ["O", 0.94, 0.6983, 0.4733], ["Lu", 0.0042, 0.7262, 0.2504], ["Lu", 0.3642, 0.7932, 0.6695], ["O", 0.7098, 0.8204, 0.9261], ["O", 0.2292, 0.3353, 0.9668], ["O", 0.5082, 0.8363, 0.0503], ["O", 0.0361, 0.8945, 0.9608], ["O", 0.0562, 0.7135, 0.799], ["Lu", 0.593, 0.1667, 0.8439], ["O", 0.8982, 0.5552, 0.2563], ["O", 0.98, 0.3507, 0.9456], ["Lu", 0.7146, 0.6343, 0.2112], ["Lu", 0.1594, 0.196, 0.8322], ["O", 0.8117, 0.5631, 0.9498], ["O", 0.7239, 0.4895, 0.6543], ["O", 0.5385, 0.4109, 0.5161], ["O", 0.8702, 0.8559, 0.7239], ["O", 0.5987, 0.04, 0.2888], ["O", 0.4005, 0.9302, 0.5504], ["O", 0.6035, 0.7765, 0.2659], ["O", 0.4455, 0.674, 0.5249], ["O", 0.5067, 0.9993, 0.7624], ["Lu", 0.3971, 0.7455, 0.1824], ["O", 0.583, 0.577, 0.095], ["Lu", 0.1354, 0.9902, 0.0981], ["Al", 0.0956, 0.3034, 0.0474], ["O", 0.7364, 0.2163, 0.3732], ["Lu", 0.3801, 0.3132, 0.5777], ["O", 0.0656, 0.9188, 0.2663], ["Lu", 0.2814, 0.5847, 0.4356], ["O", 0.83, 0.7763, 0.137], ["O", 0.8253, 0.9528, 0.3577], ["O", 0.1832, 0.7056, 0.3192], ["Lu", 0.2065, 0.8701, 0.4238], ["O", 0.0673, 0.364, 0.1882], ["O", 0.8486, 0.0728, 0.5449], ["Lu", 0.0593, 0.6332, 0.6172], ["O", 0.2161, 0.7304, 0.5663], ["O", 0.7337, 0.2888, 0.906], ["O", 0.5639, 0.2072, 0.6601], ["O", 0.9942, 0.4815, 0.7087], ["Lu", 0.6687, 0.1928, 0.1865], ["O", 0.556, 0.5166, 0.8503], ["O", 0.7792, 0.073, 0.089], ["Al", 0.8657, 0.1138, 0.6943], ["O", 0.4372, 0.1523, 0.486], ["O", 0.2021, 0.2638, 0.6647], ["Lu", 0.8742, 0.1579, 0.9523], ["O", 0.5208, 0.3162, 0.1643], ["O", 0.0568, 0.1529, 0.0317], ["O", 0.284, 0.157, 0.196], ["Lu", 0.395, 0.0617, 0.33], ["O", 0.3788, 0.8734, 0.3227], ["O", 0.8576, 0.2705, 0.6845], ["Lu", 0.8928, 0.756, 0.9455], ["O", 0.0402, 0.6548, 0.0636]]}, "structure_after_r2scan": {"lattice_angstrom": [[11.07, -0.314, -0.211], [-0.314, 11.467, 0.288], [-0.211, 0.288, 10.936]], "sites_fractional": [["Al", 0.7227, 0.0612, 0.4417], ["O", 0.3169, 0.3788, 0.424], ["O", 0.5182, 0.0964, 0.0254], ["Lu", 0.1994, 0.2649, 0.3295], ["Lu", 0.9017, 0.3403, 0.3216], ["Lu", 0.3936, 0.2298, 0.0507], ["Lu", 0.8599, 0.4329, 0.7964], ["Lu", 0.1737, 0.7281, 0.9373], ["O", 0.6304, 0.9807, 0.5609], ["O", 0.4657, 0.3099, 0.881], ["O", 0.7677, 0.0779, 0.8223], ["Lu", 0.849, 0.8422, 0.529], ["O", 0.032, 0.2327, 0.4244], ["Lu", 0.3859, 0.9556, 0.9418], ["O", 0.1172, 0.5006, 0.496], ["Lu", 0.7953, 0.5664, 0.4657], ["Lu", 0.6229, 0.4287, 0.9754], ["O", 0.8782, 0.4062, 0.4905], ["Lu", 0.682, 0.8926, 0.1141], ["Lu", 0.3438, 0.46, 0.8301], ["O", 0.2547, 0.8474, 0.0686], ["O", 0.0208, 0.0919, 0.7659], ["Lu", 0.0516, 0.3518, 0.5929], ["O", 0.6665, 0.4992, 0.3354], ["Lu", 0.9344, 0.4859, 0.0812], ["Lu", 0.5288, 0.6914, 0.922], ["O", 0.1926, 0.0681, 0.3509], ["O", 0.3683, 0.5024, 0.6458], ["Lu", 0.4881, 0.4188, 0.3106], ["Lu", 0.9998, 0.0429, 0.4038], ["Al", 0.4939, 0.055, 0.6111], ["O", 0.2658, 0.0869, 0.9756], ["Lu", 0.709, 0.3172, 0.5592], ["O", 0.329, 0.6356, 0.895], ["Lu", 0.5489, 0.8346, 0.4347], ["Lu", 0.559, 0.5829, 0.6335], ["O", 0.5453, 0.7581, 0.7342], ["Lu", 0.057, 0.9067, 0.7458], ["O", 0.399, 0.5708, 0.2761], ["O", 0.8196, 0.3041, 0.1423], ["Lu", 0.6793, 0.9062, 0.7605], ["O", 0.251, 0.8748, 0.804], ["O", 0.6954, 0.7199, 0.5162], ["O", 0.0497, 0.9168, 0.5414], ["O", 0.9418, 0.6983, 0.4606], ["Lu", 0.0045, 0.7098, 0.2503], ["Lu", 0.3632, 0.7944, 0.6702], ["O", 0.7024, 0.8166, 0.9345], ["O", 0.2344, 0.3324, 0.9779], ["O", 0.4914, 0.8303, 0.0402], ["O", 0.0258, 0.8867, 0.9526], ["O", 0.0387, 0.7165, 0.7898], ["Lu", 0.5933, 0.1706, 0.8477], ["O", 0.8888, 0.5408, 0.2574], ["O", 0.9845, 0.356, 0.9535], ["Lu", 0.6962, 0.6345, 0.2063], ["Lu", 0.1618, 0.1909, 0.8516], ["O", 0.8096, 0.548, 0.9458], ["O", 0.7395, 0.4966, 0.649], ["O", 0.5476, 0.4105, 0.5155], ["O", 0.8561, 0.854, 0.7266], ["O", 0.5882, 0.0489, 0.3288], ["O", 0.3976, 0.9328, 0.5428], ["O", 0.5939, 0.7766, 0.2572], ["O", 0.4441, 0.6937, 0.5111], ["O", 0.4968, 0.0043, 0.7744], ["Lu", 0.383, 0.7479, 0.1965], ["O", 0.583, 0.5793, 0.0707], ["Lu", 0.1198, 0.9736, 0.0933], ["Al", 0.0993, 0.3064, 0.0556], ["O", 0.7423, 0.2178, 0.3872], ["Lu", 0.3962, 0.3159, 0.5945], ["O", 0.0519, 0.898, 0.2666], ["Lu", 0.2913, 0.5754, 0.4459], ["O", 0.8314, 0.7668, 0.1387], ["O", 0.8126, 0.9579, 0.372], ["O", 0.1961, 0.7033, 0.3099], ["Lu", 0.203, 0.8596, 0.4108], ["O", 0.0797, 0.3614, 0.1978], ["O", 0.8516, 0.0707, 0.5594], ["Lu", 0.0598, 0.6318, 0.6125], ["O", 0.2162, 0.7272, 0.564], ["O", 0.7305, 0.3018, 0.898], ["O", 0.5787, 0.1985, 0.6544], ["O", 0.0272, 0.4778, 0.7234], ["Lu", 0.6605, 0.1837, 0.1957], ["O", 0.537, 0.528, 0.8294], ["O", 0.7624, 0.0663, 0.102], ["Al", 0.874, 0.1216, 0.7065], ["O", 0.4, 0.1506, 0.5171], ["O", 0.2252, 0.2949, 0.7031], ["Lu", 0.861, 0.1857, 0.9893], ["O", 0.5509, 0.3306, 0.1373], ["O", 0.0539, 0.1556, 0.0467], ["O", 0.3603, 0.2239, 0.2408], ["Lu", 0.3933, 0.0667, 0.3525], ["O", 0.3758, 0.8838, 0.3147], ["O", 0.8728, 0.2742, 0.6933], ["Lu", 0.8832, 0.7466, 0.9381], ["O", 0.0352, 0.6489, 0.0607]]}, "run_times": ["r²SCAN and HSE06 on the channel in our DFT code, 2 runs (3 to 12 atoms): 8 to 30 s each on 16 vCPUs (AMD EPYC, Intel Xeon).", "melt, quench and vibrations of the glass with PET-MAD, 6 runs (100 atoms): 1,459 to 2,030 s each on 4 vCPUs (AMD EPYC, Intel Xeon).", "r²SCAN relaxation of the glass in our DFT code, 6 runs (100 atoms): 178 to 624 s each on 16 vCPUs (AMD EPYC, Intel Xeon).", "levels of the glass in our DFT code, once with HSE06 and twice with dielectric-dependent PBE0, 6 runs (100 atoms): 453 to 827 s each on 16 vCPUs (AMD EPYC, Intel Xeon).", "melt and quench of the film with PET-MAD, 16 runs (122 atoms): 729 to 2,105 s each on 4 vCPUs (AMD EPYC, Intel Xeon).", "relaxation of the sheet on the film with PET-MAD and D3, 16 runs (158 atoms): 280 to 616 s each on 4 vCPUs (AMD EPYC, Intel Xeon).", "r²SCAN+rVV10 relaxation of the stack in our DFT code, 16 runs (158 atoms): 95 to 241 s each on 16 vCPUs (AMD EPYC, Intel Xeon)."]}